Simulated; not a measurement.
{"formula": "Ta3Mo5", "space_group": "Immm", "property": "surface energy and work function", "of": {"face": "(0 1 3)", "termination": "half a plane of Ta, with Ta at 0.46 Å and Mo at 0.93 Å beneath it as cut"}, "method": {"name": "r²SCAN on a slab", "program": "dft", "known_error": "In our r²SCAN tests, work functions were 0.2 eV too low on average and up to 0.7 (37 faces of 16 crystals), and five elements' mean surface energies within 21% of measurement; compounds' are untested."}, "notes": ["The surface stress is rough: in our test on one face of a metal, it went from 0.8 to 1.9 N/m with the mesh and the thickness.", "The cut leaves half of one plane on each side, and a face that ends in a whole plane can have very different values.", "The cut breaks 38.7 Ta–Mo (2.77 to 3.17 Å), 16.6 Mo–Mo (2.77 to 3.25 Å) and 5.5 Ta–Ta (3.20 Å) bonds per nm², for the two new faces together.", "The slab is bare and stoichiometric. A learned potential (PET-OMat) chose its cut and starting positions, from which r²SCAN relaxed it. A reconstruction may have been missed, and no other thickness was tried.", "The values leave out spin–orbit coupling."], "structure": {"cell": {"a": 3.198, "b": 4.524, "c": 18.127}, "sites": [["Ta", "2a", 0, 0, 0], ["Ta", "4j", 0.5, 0, 0.3753], ["Mo", "2c", 0.5, 0.5, 0], ["Mo", "4i", 0, 0, 0.2474], ["Mo", "4j", 0.5, 0, 0.1287]], "relaxed_in": "r²SCAN", "starting_structure": "a calculated one from the Alexandria database", "slab": {"atoms": 48, "thickness_A": 10.9, "surface_cell": {"a": 3.2, "b": 22.65, "gamma": 90.0}}}, "values": {"surface_energy_J_per_m2": 3.53, "work_function_eV": 3.83, "tensile_surface_stress_averaged_over_directions_N_per_m": 2.1, "outer_atoms_move_out_from_slab_middle_A": {"Ta": -0.18}}, "ground_state": {"method": "r²SCAN", "program": "dft", "energy_above_hull_meV_per_atom": 4, "magnetic_order": "none"}, "notes_on_the_results": {"notes": ["Another cut of this face gives 3.53 J/m², as the mean of its two sides."]}, "run_times": {"this_property": ["The learned potential PET-OMat, first guess at the structure, which DFT may not use (8 atoms): 8 s on 4 vCPUs (AMD EPYC).", "The learned potential PET-OMat, screening and relaxations of candidate slabs, 3 runs (at most 112 atoms): from 28 s (1 face) to 2.8 min (14 faces) on 16 vCPUs, summing to 3.8 min.", "r²SCAN relaxation in a fixed cell, 7 runs (cell with vacuum): from 25 s (16 atoms, 96 k-points, 5 steps) to 82 s (48 atoms, 24 k-points, 6 steps) on 16 vCPUs (AMD EPYC), summing to 6.4 min.", "r²SCAN single point, 12 runs: from 27 s (16 atoms, 204 k-points, cell with vacuum) to 99 s (8 atoms, 1,530 k-points) on 16 vCPUs, summing to 11 min.", "Together these used 5.7 vCPU-hours.", "These runs were for 7 cuts of its faces together."]}}